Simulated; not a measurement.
{"material": "monolayer GaSe on Os(10-10)", "family": "contacts to monolayer semiconductors", "design": {"channel": "GaSe", "contact": "Os", "face": "(10-10)"}, "system": "monolayer GaSe on Os(10-10)", "channel": "GaSe", "contact": "Os", "contact_structure": "hcp", "contact_face": "(10-10)", "method": "One unstrained sheet on a slab of the contact, relaxed in r²SCAN+rVV10 by our DFT code, with 0.1 eV of Gaussian smearing, from a structure that the learned potential PET-MAD had chosen and relaxed. The free sheet's HSE06 band edges, with spin–orbit shifts from r²SCAN in VASP, are placed by the electrostatic potential at the sheet's innermost atoms. The values are the cells' weighted mean.", "check_against_measurements": {"summary": "Against published spectra of 18 monolayers on clean conductors (such as those of Bruix et al.), hole barriers were 0.20 eV off (root mean square, and 0.64 at worst), and the change from one channel to another 0.13 eV off, while three monolayer transistors' electron barriers (Xing et al. and Liu et al.) were 0.16 to 0.63 eV under the calculated ones. The change from one contact to another is much less sure: in those spectra it was 0.23 eV off, no better than predicting no change (0.20), and in devices, mostly of thicker flakes that were calculated as one sheet, it was 0.34 eV off against 0.42, a gain that rests on one laboratory's series, with only 5 of 14 large calculated changes measured at half their size or more. One more measured contact gave no result, as its relaxation didn't settle. A later comparison, with one spectrum each of MoSSe, WSSe, PtTe₂, phosphorene, arsenene and PbI₂ (such as that of Sakano et al.), was worse: their hole barriers were 0.38 eV off (0.73 for phosphorene), and a change of channel 0.41 eV, against 0.73 for predicting none. Beyond those, only the dichalcogenides of Mo and W, PtSe₂, InSe and GaSe were compared. The other properties, the metallic compounds and most of the other contacts weren't.", "properties": {"electron barrier": {"bar": "missed, with an error of 0.23 eV in a change of contact in spectra, against 0.20 for predicting no change, though it met the bar in devices and, over all the spectra, for a change of channel", "least_change_taken_as_resolved": "0.45 eV"}, "hole barrier": {"bar": "missed, with an error of 0.23 eV in a change of contact in spectra, against 0.20 for predicting no change, though it met the bar in devices and, over all the spectra, for a change of channel", "least_change_taken_as_resolved": "0.45 eV"}}, "failed": {"a barrier's change between two contacts, against spectra": "an error in a change of 0.23 eV, against a bar of 0.40 and 0.20 for predicting no change, though it beat that against devices"}}, "limits": "This is an ideal, clean and static contact to an undoped sheet, unlike a metal that is evaporated straight onto one. The free sheet's edges are moved rigidly, which leaves out the contact's screening of the gap and the mixing of their states. Barriers read from transistors can be far lower. Only pure Fe, Co and Ni have spin, and no charge density wave is looked for, though a contact's free top layer can relax into one. The sheet can shift one thin slab's work function by up to about 0.3 eV.", "caution": "Some of these results are doubtful; see the notes after them.", "definitions": "The electron barrier is the sheet's conduction edge less the Fermi level, and the hole barrier the Fermi level less its valence edge. The spacing is between the two facing planes of atoms. The work of separation parts the two without letting either relax.", "free_sheet": {"structure": "GaSe type", "lattice_A": [3.75, 3.75], "ionisation_energy_eV": 6.312, "electron_affinity_eV": 3.324}, "values": {"electron_barrier_eV": 0.962, "hole_barrier_eV": 2.026, "work_function_of_slab_underside_eV": 5.128, "vacuum_level_change_on_adding_sheet_eV": -0.837, "rigid_work_of_separation_J_per_m2": 1.157, "spacing_between_outer_planes_A": 2.421}, "cells": [{"contact_thickness": "8 planes", "contact_strains": [0.0299, 0.0052], "area_A2": 146.16, "weight": 0.5, "values": {"electron_barrier_eV": 0.949, "hole_barrier_eV": 2.039, "work_function_of_slab_underside_eV": 5.128, "vacuum_level_change_on_adding_sheet_eV": -0.848, "rigid_work_of_separation_J_per_m2": 1.181, "spacing_between_outer_planes_A": 2.427}, "largest_force_eV_per_A": 0.025, "structure_from_learned_potential": {"cell_A": [[-5.625, -9.743, 0.0], [11.251, -6.496, 0.0], [0.0, 0.0, 29.026]], "symbols": ["Ga", "Ga", "Se", "Se", "Ga", "Ga", "Se", "Se", "Ga", "Ga", "Se", "Se", "Ga", "Ga", "Se", "Se", "Ga", "Ga", "Se", "Se", "Ga", "Ga", "Se", "Se", "Ga", "Ga", "Se", "Se", "Ga", "Ga", "Se", "Se", "Ga", "Ga", "Se", "Se", "Ga", "Ga", "Se", "Se", "Ga", "Ga", "Se", "Se", "Ga", "Ga", "Se", "Se", "Os", "Os", "Os", "Os", "Os", "Os", "Os", "Os", "Os", "Os", "Os", "Os", "Os", "Os", "Os", "Os", "Os", "Os", "Os", "Os", "Os", "Os", "Os", "Os", "Os", "Os", "Os", "Os", "Os", "Os", "Os", "Os", "Os", "Os", "Os", "Os", "Os", "Os", "Os", "Os", "Os", "Os", "Os", "Os", "Os", "Os", "Os", "Os", "Os", "Os", "Os", "Os", "Os", "Os", "Os", "Os", "Os", "Os", "Os", "Os", "Os", "Os", "Os", "Os", "Os", "Os", "Os", "Os", "Os", "Os", "Os", "Os", "Os", "Os", "Os", "Os", "Os", "Os", "Os", "Os", "Os", "Os", "Os", "Os", "Os", "Os", "Os", "Os", "Os", "Os", "Os", "Os", "Os", "Os", "Os", "Os"], "positions_A": [[-6.578, -17.874, 20.83], [-6.614, -17.87, 18.396], [-6.586, -15.695, 21.966], [-6.514, -15.742, 17.179], [-8.446, -14.618, 20.735], [-8.398, -14.651, 18.243], [-8.47, -12.464, 21.939], [-8.269, -12.462, 17.007], [-0.883, -21.153, 20.629], [-0.852, -21.194, 18.177], [-0.963, -18.94, 21.689], [-0.916, -18.972, 17.057], [-2.876, -17.838, 20.554], [-2.913, -17.824, 18.034], [-2.777, -15.74, 21.865], [-2.927, -15.543, 16.953], [-4.696, -14.614, 20.829], [-4.723, -14.592, 18.395], [-4.697, -12.459, 22.026], [-4.681, -12.444, 17.244], [-6.564, -11.366, 20.84], [-6.53, -11.383, 18.397], [-6.638, -9.166, 21.921], [-6.404, -9.308, 17.019], [0.994, -17.902, 20.63], [1.042, -17.918, 18.178], [0.96, -15.694, 21.7], [0.836, -15.778, 16.977], [-0.967, -14.601, 20.638], [-1.022, -14.587, 18.165], [-0.889, -12.489, 21.915], [-1.07, -12.391, 17.012], [-2.815, -11.378, 20.869], [-2.842, -11.366, 18.433], [-2.819, -9.205, 22.026], [-2.826, -9.233, 17.242], [-4.698, -8.132, 20.839], [-4.669, -8.163, 18.397], [-4.699, -5.931, 21.938], [-4.604, -6.114, 17.013], [2.845, -14.644, 20.487], [2.864, -14.658, 17.955], [2.814, -12.485, 21.698], [2.818, -12.344, 16.968], [0.9, -11.369, 20.637], [0.856, -11.341, 18.164], [0.982, -9.23, 21.863], [0.734, -9.209, 16.958], [3.257, -11.667, 14.586], [-0.429, -9.452, 14.609], [-4.229, -7.253, 14.611], [4.692, -9.203, 14.602], [0.918, -7.024, 14.527], [-2.81, -4.873, 14.524], [6.106, -6.73, 14.585], [2.346, -4.644, 14.608], [-1.457, -2.453, 14.61], [7.497, -4.326, 14.526], [3.78, -2.183, 14.63], [-0.03, 0.018, 14.634], [0.702, -11.768, 13.885], [-3.045, -9.608, 13.911], [4.464, -13.935, 13.89], [2.129, -9.334, 13.885], [-1.653, -7.194, 13.9], [5.852, -11.488, 13.886], [3.524, -6.918, 13.885], [-0.223, -4.715, 13.899], [7.252, -9.065, 13.886], [4.917, -4.466, 13.886], [1.173, -2.303, 13.91], [8.676, -6.64, 13.89], [2.578, -12.856, 12.347], [-1.172, -10.691, 12.347], [-4.922, -8.526, 12.347], [3.985, -10.42, 12.347], [0.234, -8.255, 12.347], [-3.516, -6.09, 12.347], [5.391, -7.984, 12.347], [1.641, -5.819, 12.347], [-2.11, -3.654, 12.347], [6.797, -5.548, 12.347], [3.047, -3.383, 12.347], [-0.703, -1.218, 12.347], [5.625, -3.248, 11.587], [1.875, -1.083, 11.587], [9.376, -5.413, 11.587], [1.406, -10.555, 11.587], [-2.344, -8.39, 11.587], [5.157, -12.721, 11.587], [2.813, -8.12, 11.587], [-0.938, -5.954, 11.587], [6.563, -10.285, 11.587], [4.219, -5.684, 11.587], [0.469, -3.518, 11.587], [7.969, -7.849, 11.587], [1.875, -14.074, 9.959], [-1.875, -11.909, 9.959], [-5.625, -9.743, 9.959], [3.282, -11.638, 9.959], [-0.469, -9.473, 9.959], [-4.219, -7.308, 9.959], [4.688, -9.202, 9.959], [0.938, -7.037, 9.959], [-2.813, -4.872, 9.959], [6.094, -6.766, 9.959], [2.344, -4.601, 9.959], [-1.406, -2.436, 9.959], [4.922, -4.466, 9.19], [1.172, -2.3, 9.19], [8.672, -6.631, 9.19], [0.703, -11.773, 9.19], [-3.047, -9.608, 9.19], [4.453, -13.938, 9.19], [2.11, -9.337, 9.19], [-1.641, -7.172, 9.19], [5.86, -11.503, 9.19], [3.516, -6.902, 9.19], [-0.234, -4.736, 9.19], [7.266, -9.067, 9.19], [6.797, -5.548, 7.633], [3.047, -3.383, 7.633], [-0.703, -1.218, 7.633], [2.578, -12.856, 7.633], [-1.172, -10.691, 7.633], [-4.922, -8.526, 7.633], [3.985, -10.42, 7.633], [0.234, -8.255, 7.633], [-3.516, -6.09, 7.633], [5.391, -7.984, 7.633], [1.641, -5.819, 7.633], [-2.11, -3.654, 7.633], [4.219, -5.684, 7.0], [0.469, -3.518, 7.0], [7.969, -7.849, 7.0], [5.625, -3.248, 7.0], [1.875, -1.083, 7.0], [9.376, -5.413, 7.0], [1.406, -10.555, 7.0], [-2.344, -8.39, 7.0], [5.157, -12.721, 7.0], [2.813, -8.12, 7.0], [-0.938, -5.954, 7.0], [6.563, -10.285, 7.0]]}, "structure_after_dft": {"cell_A": [[-5.625, -9.743, 0.0], [11.251, -6.496, 0.0], [0.0, 0.0, 29.026]], "symbols": ["Ga", "Ga", "Se", "Se", "Ga", "Ga", "Se", "Se", "Ga", "Ga", "Se", "Se", "Ga", "Ga", "Se", "Se", "Ga", "Ga", "Se", "Se", "Ga", "Ga", "Se", "Se", "Ga", "Ga", "Se", "Se", "Ga", "Ga", "Se", "Se", "Ga", "Ga", "Se", "Se", "Ga", "Ga", "Se", "Se", "Ga", "Ga", "Se", "Se", "Ga", "Ga", "Se", "Se", "Os", "Os", "Os", "Os", "Os", "Os", "Os", "Os", "Os", "Os", "Os", "Os", "Os", "Os", "Os", "Os", "Os", "Os", "Os", "Os", "Os", "Os", "Os", "Os", "Os", "Os", "Os", "Os", "Os", "Os", "Os", "Os", "Os", "Os", "Os", "Os", "Os", "Os", "Os", "Os", "Os", "Os", "Os", "Os", "Os", "Os", "Os", "Os", "Os", "Os", "Os", "Os", "Os", "Os", "Os", "Os", "Os", "Os", "Os", "Os", "Os", "Os", "Os", "Os", "Os", "Os", "Os", "Os", "Os", "Os", "Os", "Os", "Os", "Os", "Os", "Os", "Os", "Os", "Os", "Os", "Os", "Os", "Os", "Os", "Os", "Os", "Os", "Os", "Os", "Os", "Os", "Os", "Os", "Os", "Os", "Os"], "positions_A": [[-6.58, -17.888, 20.797], [-6.626, -17.87, 18.382], [-6.56, -15.71, 21.93], [-6.495, -15.746, 17.148], [-8.424, -14.633, 20.718], [-8.375, -14.66, 18.25], [-8.458, -12.47, 21.888], [-8.235, -12.504, 16.928], [-0.843, -21.178, 20.533], [-0.827, -21.223, 18.089], [-0.944, -18.953, 21.566], [-0.919, -18.966, 17.039], [-2.868, -17.841, 20.492], [-2.927, -17.806, 18.006], [-2.748, -15.749, 21.78], [-2.948, -15.54, 16.908], [-4.683, -14.603, 20.796], [-4.72, -14.572, 18.382], [-4.68, -12.468, 22.015], [-4.67, -12.448, 17.187], [-6.536, -11.393, 20.803], [-6.51, -11.422, 18.38], [-6.634, -9.172, 21.829], [-6.328, -9.347, 17.004], [1.034, -17.928, 20.536], [1.081, -17.922, 18.093], [0.991, -15.71, 21.58], [0.841, -15.744, 16.922], [-0.943, -14.601, 20.561], [-1.026, -14.558, 18.112], [-0.868, -12.5, 21.841], [-1.119, -12.354, 17.001], [-2.813, -11.376, 20.844], [-2.884, -11.334, 18.429], [-2.802, -9.215, 22.016], [-2.814, -9.232, 17.186], [-4.661, -8.146, 20.804], [-4.622, -8.154, 18.381], [-4.69, -5.942, 21.886], [-4.547, -6.119, 16.932], [2.873, -14.66, 20.38], [2.924, -14.69, 17.867], [2.841, -12.506, 21.581], [2.792, -12.36, 16.916], [0.914, -11.386, 20.561], [0.836, -11.334, 18.112], [1.005, -9.248, 21.779], [0.725, -9.178, 16.911], [3.265, -11.664, 14.568], [-0.41, -9.466, 14.591], [-4.236, -7.247, 14.599], [4.693, -9.205, 14.601], [0.894, -7.012, 14.539], [-2.79, -4.884, 14.531], [6.108, -6.739, 14.57], [2.367, -4.654, 14.59], [-1.466, -2.451, 14.598], [7.514, -4.337, 14.542], [3.778, -2.182, 14.613], [-0.029, 0.016, 14.619], [0.7, -11.782, 13.885], [-3.042, -9.6, 13.951], [4.453, -13.938, 13.89], [2.137, -9.324, 13.895], [-1.662, -7.203, 13.911], [5.851, -11.479, 13.895], [3.518, -6.932, 13.895], [-0.218, -4.703, 13.911], [7.241, -9.07, 13.895], [4.928, -4.458, 13.885], [1.168, -2.308, 13.951], [8.671, -6.631, 13.89], [2.578, -12.856, 12.363], [-1.172, -10.691, 12.363], [-4.922, -8.526, 12.363], [3.985, -10.42, 12.363], [0.234, -8.255, 12.363], [-3.516, -6.09, 12.363], [5.391, -7.984, 12.363], [1.641, -5.819, 12.363], [-2.11, -3.654, 12.363], [6.797, -5.548, 12.363], [3.047, -3.383, 12.363], [-0.703, -1.218, 12.363], [5.625, -3.248, 11.615], [1.875, -1.083, 11.615], [9.376, -5.413, 11.615], [1.406, -10.555, 11.615], [-2.344, -8.39, 11.615], [5.157, -12.721, 11.615], [2.813, -8.12, 11.615], [-0.938, -5.954, 11.615], [6.563, -10.285, 11.615], [4.219, -5.684, 11.615], [0.469, -3.518, 11.615], [7.969, -7.849, 11.615], [1.875, -14.074, 9.976], [-1.875, -11.909, 9.976], [-5.625, -9.743, 9.976], [3.282, -11.638, 9.976], [-0.469, -9.473, 9.976], [-4.219, -7.308, 9.976], [4.688, -9.202, 9.976], [0.938, -7.037, 9.976], [-2.813, -4.872, 9.976], [6.094, -6.766, 9.976], [2.344, -4.601, 9.976], [-1.406, -2.436, 9.976], [4.922, -4.466, 9.222], [1.172, -2.3, 9.222], [8.672, -6.631, 9.222], [0.703, -11.773, 9.222], [-3.047, -9.608, 9.222], [4.453, -13.938, 9.222], [2.11, -9.337, 9.222], [-1.641, -7.172, 9.222], [5.86, -11.503, 9.222], [3.516, -6.902, 9.222], [-0.234, -4.736, 9.222], [7.266, -9.067, 9.222], [6.797, -5.548, 7.661], [3.047, -3.383, 7.661], [-0.703, -1.218, 7.661], [2.578, -12.856, 7.661], [-1.172, -10.691, 7.661], [-4.922, -8.526, 7.661], [3.985, -10.42, 7.661], [0.234, -8.255, 7.661], [-3.516, -6.09, 7.661], [5.391, -7.984, 7.661], [1.641, -5.819, 7.661], [-2.11, -3.654, 7.661], [4.219, -5.684, 7.036], [0.469, -3.518, 7.036], [7.969, -7.849, 7.036], [5.625, -3.248, 7.036], [1.875, -1.083, 7.036], [9.376, -5.413, 7.036], [1.406, -10.555, 7.036], [-2.344, -8.39, 7.036], [5.157, -12.721, 7.036], [2.813, -8.12, 7.036], [-0.938, -5.954, 7.036], [6.563, -10.285, 7.036]]}}, {"contact_thickness": "10 planes", "contact_strains": [0.0299, 0.0052], "area_A2": 146.16, "weight": 0.5, "values": {"electron_barrier_eV": 0.975, "hole_barrier_eV": 2.013, "work_function_of_slab_underside_eV": 5.128, "vacuum_level_change_on_adding_sheet_eV": -0.827, "rigid_work_of_separation_J_per_m2": 1.133, "spacing_between_outer_planes_A": 2.416}, "largest_force_eV_per_A": 0.035, "structure_from_learned_potential": {"cell_A": [[-5.625, -9.743, 0.0], [11.251, -6.496, 0.0], [0.0, 0.0, 31.379]], "symbols": ["Ga", "Ga", "Se", "Se", "Ga", "Ga", "Se", "Se", "Ga", "Ga", "Se", "Se", "Ga", "Ga", "Se", "Se", "Ga", "Ga", "Se", "Se", "Ga", "Ga", "Se", "Se", "Ga", "Ga", "Se", "Se", "Ga", "Ga", "Se", "Se", "Ga", "Ga", "Se", "Se", "Ga", "Ga", "Se", "Se", "Ga", "Ga", "Se", "Se", "Ga", "Ga", "Se", "Se", "Os", "Os", "Os", "Os", "Os", "Os", "Os", "Os", "Os", "Os", "Os", "Os", "Os", "Os", "Os", "Os", "Os", "Os", "Os", "Os", "Os", "Os", "Os", "Os", "Os", "Os", "Os", "Os", "Os", "Os", "Os", "Os", "Os", "Os", "Os", "Os", "Os", "Os", "Os", "Os", "Os", "Os", "Os", "Os", "Os", "Os", "Os", "Os", "Os", "Os", "Os", "Os", "Os", "Os", "Os", "Os", "Os", "Os", "Os", "Os", "Os", "Os", "Os", "Os", "Os", "Os", "Os", "Os", "Os", "Os", "Os", "Os", "Os", "Os", "Os", "Os", "Os", "Os", "Os", "Os", "Os", "Os", "Os", "Os", "Os", "Os", "Os", "Os", "Os", "Os", "Os", "Os", "Os", "Os", "Os", "Os", "Os", "Os", "Os", "Os", "Os", "Os", "Os", "Os", "Os", "Os", "Os", "Os", "Os", "Os", "Os", "Os", "Os", "Os", "Os", "Os", "Os", "Os", "Os", "Os"], "positions_A": [[1.857, -20.593, 23.218], [1.832, -20.581, 20.782], [1.854, -18.423, 24.379], [1.852, -18.449, 19.592], [-0.025, -17.35, 23.193], [0.01, -17.382, 20.751], [-0.032, -15.151, 24.295], [0.073, -15.333, 19.368], [7.518, -23.862, 22.836], [7.542, -23.882, 20.308], [7.484, -21.705, 24.049], [7.489, -21.569, 19.316], [5.576, -20.585, 22.985], [5.533, -20.554, 20.512], [5.656, -18.45, 24.22], [5.417, -18.42, 19.312], [3.722, -17.349, 23.184], [3.688, -17.344, 20.749], [3.715, -15.17, 24.322], [3.785, -15.214, 19.537], [1.849, -14.091, 23.1], [1.903, -14.127, 20.607], [1.829, -11.935, 24.302], [2.028, -11.941, 19.362], [9.412, -20.628, 22.982], [9.444, -20.674, 20.526], [9.335, -18.419, 24.054], [9.385, -18.448, 19.412], [7.427, -17.314, 22.918], [7.394, -17.295, 20.398], [7.524, -15.212, 24.221], [7.376, -15.019, 19.306], [5.604, -14.088, 23.183], [5.581, -14.064, 20.747], [5.601, -11.931, 24.376], [5.622, -11.919, 19.59], [3.731, -10.841, 23.19], [3.772, -10.863, 20.746], [3.658, -8.641, 24.27], [3.9, -8.783, 19.373], [11.289, -17.381, 22.993], [11.341, -17.404, 20.541], [11.258, -15.167, 24.05], [11.139, -15.263, 19.34], [9.331, -14.076, 22.987], [9.281, -14.061, 20.514], [9.41, -11.962, 24.259], [9.233, -11.862, 19.364], [3.23, -11.655, 16.962], [-0.456, -9.435, 16.942], [-4.218, -7.352, 16.962], [4.656, -9.186, 16.988], [0.935, -7.032, 16.881], [-2.783, -4.89, 16.984], [6.083, -6.71, 16.968], [2.32, -4.631, 16.94], [-1.366, -2.415, 16.964], [7.504, -4.331, 16.878], [3.753, -2.167, 16.958], [-0.019, 0.012, 16.881], [0.688, -11.772, 16.241], [-3.038, -9.625, 16.24], [4.465, -13.917, 16.255], [2.113, -9.346, 16.245], [-1.645, -7.173, 16.241], [5.861, -11.504, 16.265], [3.527, -6.898, 16.245], [-0.236, -4.73, 16.239], [7.268, -9.066, 16.266], [4.914, -4.451, 16.241], [1.192, -2.298, 16.24], [8.66, -6.652, 16.256], [2.578, -12.856, 14.702], [-1.172, -10.691, 14.702], [-4.922, -8.526, 14.702], [3.985, -10.42, 14.702], [0.234, -8.255, 14.702], [-3.516, -6.09, 14.702], [5.391, -7.984, 14.702], [1.641, -5.819, 14.702], [-2.11, -3.654, 14.702], [6.797, -5.548, 14.702], [3.047, -3.383, 14.702], [-0.703, -1.218, 14.702], [5.625, -3.248, 13.932], [1.875, -1.083, 13.932], [9.376, -5.413, 13.932], [1.406, -10.555, 13.932], [-2.344, -8.39, 13.932], [5.157, -12.721, 13.932], [2.813, -8.12, 13.932], [-0.938, -5.954, 13.932], [6.563, -10.285, 13.932], [4.219, -5.684, 13.932], [0.469, -3.518, 13.932], [7.969, -7.849, 13.932], [1.875, -14.074, 12.326], [-1.875, -11.909, 12.326], [-5.625, -9.743, 12.326], [3.282, -11.638, 12.326], [-0.469, -9.473, 12.326], [-4.219, -7.308, 12.326], [4.688, -9.202, 12.326], [0.938, -7.037, 12.326], [-2.813, -4.872, 12.326], [6.094, -6.766, 12.326], [2.344, -4.601, 12.326], [-1.406, -2.436, 12.326], [4.922, -4.466, 11.571], [1.172, -2.3, 11.571], [8.672, -6.631, 11.571], [0.703, -11.773, 11.571], [-3.047, -9.608, 11.571], [4.453, -13.938, 11.571], [2.11, -9.337, 11.571], [-1.641, -7.172, 11.571], [5.86, -11.503, 11.571], [3.516, -6.902, 11.571], [-0.234, -4.736, 11.571], [7.266, -9.067, 11.571], [6.797, -5.548, 9.969], [3.047, -3.383, 9.969], [-0.703, -1.218, 9.969], [2.578, -12.856, 9.969], [-1.172, -10.691, 9.969], [-4.922, -8.526, 9.969], [3.985, -10.42, 9.969], [0.234, -8.255, 9.969], [-3.516, -6.09, 9.969], [5.391, -7.984, 9.969], [1.641, -5.819, 9.969], [-2.11, -3.654, 9.969], [4.219, -5.684, 9.19], [0.469, -3.518, 9.19], [7.969, -7.849, 9.19], [5.625, -3.248, 9.19], [1.875, -1.083, 9.19], [9.376, -5.413, 9.19], [1.406, -10.555, 9.19], [-2.344, -8.39, 9.19], [5.157, -12.721, 9.19], [2.813, -8.12, 9.19], [-0.938, -5.954, 9.19], [6.563, -10.285, 9.19], [6.094, -6.766, 7.632], [2.344, -4.601, 7.632], [-1.406, -2.436, 7.632], [1.875, -14.074, 7.632], [-1.875, -11.909, 7.632], [-5.625, -9.743, 7.632], [3.282, -11.638, 7.632], [-0.469, -9.473, 7.632], [-4.219, -7.308, 7.632], [4.688, -9.202, 7.632], [0.938, -7.037, 7.632], [-2.813, -4.872, 7.632], [3.516, -6.902, 7.0], [-0.234, -4.736, 7.0], [7.266, -9.067, 7.0], [4.922, -4.466, 7.0], [1.172, -2.3, 7.0], [8.672, -6.631, 7.0], [0.703, -11.773, 7.0], [-3.047, -9.608, 7.0], [4.453, -13.938, 7.0], [2.11, -9.337, 7.0], [-1.641, -7.172, 7.0], [5.86, -11.503, 7.0]]}, "structure_after_dft": {"cell_A": [[-5.625, -9.743, 0.0], [11.251, -6.496, 0.0], [0.0, 0.0, 31.379]], "symbols": ["Ga", "Ga", "Se", "Se", "Ga", "Ga", "Se", "Se", "Ga", "Ga", "Se", "Se", "Ga", "Ga", "Se", "Se", "Ga", "Ga", "Se", "Se", "Ga", "Ga", "Se", "Se", "Ga", "Ga", "Se", "Se", "Ga", "Ga", "Se", "Se", "Ga", "Ga", "Se", "Se", "Ga", "Ga", "Se", "Se", "Ga", "Ga", "Se", "Se", "Ga", "Ga", "Se", "Se", "Os", "Os", "Os", "Os", "Os", "Os", "Os", "Os", "Os", "Os", "Os", "Os", "Os", "Os", "Os", "Os", "Os", "Os", "Os", "Os", "Os", "Os", "Os", "Os", "Os", "Os", "Os", "Os", "Os", "Os", "Os", "Os", "Os", "Os", "Os", "Os", "Os", "Os", "Os", "Os", "Os", "Os", "Os", "Os", "Os", "Os", "Os", "Os", "Os", "Os", "Os", "Os", "Os", "Os", "Os", "Os", "Os", "Os", "Os", "Os", "Os", "Os", "Os", "Os", "Os", "Os", "Os", "Os", "Os", "Os", "Os", "Os", "Os", "Os", "Os", "Os", "Os", "Os", "Os", "Os", "Os", "Os", "Os", "Os", "Os", "Os", "Os", "Os", "Os", "Os", "Os", "Os", "Os", "Os", "Os", "Os", "Os", "Os", "Os", "Os", "Os", "Os", "Os", "Os", "Os", "Os", "Os", "Os", "Os", "Os", "Os", "Os", "Os", "Os", "Os", "Os", "Os", "Os", "Os", "Os"], "positions_A": [[1.865, -20.595, 23.168], [1.789, -20.551, 20.751], [1.876, -18.435, 24.343], [1.859, -18.447, 19.509], [0.016, -17.365, 23.136], [0.05, -17.37, 20.713], [-0.013, -15.162, 24.22], [0.123, -15.331, 19.272], [7.548, -23.877, 22.732], [7.594, -23.907, 20.223], [7.517, -21.725, 23.934], [7.455, -21.587, 19.251], [5.594, -20.606, 22.906], [5.516, -20.551, 20.46], [5.678, -18.465, 24.12], [5.411, -18.398, 19.255], [3.724, -17.363, 23.125], [3.673, -17.343, 20.709], [3.744, -15.186, 24.26], [3.802, -15.219, 19.473], [1.878, -14.108, 23.054], [1.924, -14.132, 20.587], [1.847, -11.947, 24.227], [2.052, -11.98, 19.263], [9.452, -20.653, 22.875], [9.461, -20.7, 20.429], [9.359, -18.432, 23.919], [9.38, -18.441, 19.382], [7.438, -17.319, 22.842], [7.379, -17.282, 20.358], [7.551, -15.222, 24.122], [7.36, -15.023, 19.243], [5.62, -14.082, 23.124], [5.58, -14.048, 20.707], [5.624, -11.944, 24.338], [5.627, -11.923, 19.512], [3.764, -10.869, 23.134], [3.784, -10.898, 20.708], [3.673, -8.651, 24.168], [3.964, -8.816, 19.342], [11.333, -17.402, 22.884], [11.375, -17.397, 20.443], [11.292, -15.185, 23.932], [11.145, -15.219, 19.275], [9.36, -14.077, 22.906], [9.274, -14.038, 20.459], [9.429, -11.973, 24.179], [9.192, -11.833, 19.343], [3.23, -11.659, 16.942], [-0.452, -9.447, 16.919], [-4.205, -7.356, 16.936], [4.657, -9.187, 16.964], [0.951, -7.042, 16.893], [-2.785, -4.89, 16.958], [6.086, -6.708, 16.947], [2.332, -4.628, 16.915], [-1.355, -2.425, 16.939], [7.523, -4.341, 16.882], [3.754, -2.169, 16.946], [-0.038, 0.022, 16.89], [0.679, -11.775, 16.242], [-3.043, -9.634, 16.241], [4.468, -13.908, 16.257], [2.107, -9.338, 16.238], [-1.635, -7.167, 16.233], [5.858, -11.509, 16.296], [3.516, -6.9, 16.238], [-0.238, -4.743, 16.232], [7.271, -9.061, 16.297], [4.913, -4.444, 16.242], [1.196, -2.29, 16.241], [8.653, -6.659, 16.259], [2.578, -12.856, 14.705], [-1.172, -10.691, 14.705], [-4.922, -8.526, 14.705], [3.985, -10.42, 14.705], [0.234, -8.255, 14.705], [-3.516, -6.09, 14.705], [5.391, -7.984, 14.705], [1.641, -5.819, 14.705], [-2.11, -3.654, 14.705], [6.797, -5.548, 14.705], [3.047, -3.383, 14.705], [-0.703, -1.218, 14.705], [5.625, -3.248, 13.954], [1.875, -1.083, 13.954], [9.376, -5.413, 13.954], [1.406, -10.555, 13.954], [-2.344, -8.39, 13.954], [5.157, -12.721, 13.954], [2.813, -8.12, 13.954], [-0.938, -5.954, 13.954], [6.563, -10.285, 13.954], [4.219, -5.684, 13.954], [0.469, -3.518, 13.954], [7.969, -7.849, 13.954], [1.875, -14.074, 12.348], [-1.875, -11.909, 12.348], [-5.625, -9.743, 12.348], [3.282, -11.638, 12.348], [-0.469, -9.473, 12.348], [-4.219, -7.308, 12.348], [4.688, -9.202, 12.348], [0.938, -7.037, 12.348], [-2.813, -4.872, 12.348], [6.094, -6.766, 12.348], [2.344, -4.601, 12.348], [-1.406, -2.436, 12.348], [4.922, -4.466, 11.593], [1.172, -2.3, 11.593], [8.672, -6.631, 11.593], [0.703, -11.773, 11.593], [-3.047, -9.608, 11.593], [4.453, -13.938, 11.593], [2.11, -9.337, 11.593], [-1.641, -7.172, 11.593], [5.86, -11.503, 11.593], [3.516, -6.902, 11.593], [-0.234, -4.736, 11.593], [7.266, -9.067, 11.593], [6.797, -5.548, 10.003], [3.047, -3.383, 10.003], [-0.703, -1.218, 10.003], [2.578, -12.856, 10.003], [-1.172, -10.691, 10.003], [-4.922, -8.526, 10.003], [3.985, -10.42, 10.003], [0.234, -8.255, 10.003], [-3.516, -6.09, 10.003], [5.391, -7.984, 10.003], [1.641, -5.819, 10.003], [-2.11, -3.654, 10.003], [4.219, -5.684, 9.243], [0.469, -3.518, 9.243], [7.969, -7.849, 9.243], [5.625, -3.248, 9.243], [1.875, -1.083, 9.243], [9.376, -5.413, 9.243], [1.406, -10.555, 9.243], [-2.344, -8.39, 9.243], [5.157, -12.721, 9.243], [2.813, -8.12, 9.243], [-0.938, -5.954, 9.243], [6.563, -10.285, 9.243], [6.094, -6.766, 7.676], [2.344, -4.601, 7.676], [-1.406, -2.436, 7.676], [1.875, -14.074, 7.676], [-1.875, -11.909, 7.676], [-5.625, -9.743, 7.676], [3.282, -11.638, 7.676], [-0.469, -9.473, 7.676], [-4.219, -7.308, 7.676], [4.688, -9.202, 7.676], [0.938, -7.037, 7.676], [-2.813, -4.872, 7.676], [3.516, -6.902, 7.041], [-0.234, -4.736, 7.041], [7.266, -9.067, 7.041], [4.922, -4.466, 7.041], [1.172, -2.3, 7.041], [8.672, -6.631, 7.041], [0.703, -11.773, 7.041], [-3.047, -9.608, 7.041], [4.453, -13.938, 7.041], [2.11, -9.337, 7.041], [-1.641, -7.172, 7.041], [5.86, -11.503, 7.041]]}}], "notes_on_the_results": {"notes": ["the sheet is chemically bound, by over 1 J/m², so mixed states may lie in its gap, and the barriers only say where the free sheet's edges would lie"]}, "run_times": ["starting structure from the learned potential PET-MAD, 2 runs (144 to 168 atoms): 101 to 102 s each on 16 vCPUs (AMD EPYC).", "r²SCAN+rVV10 relaxation in our DFT code, 2 runs (144 to 168 atoms): 979 to 1,233 s each on 60 vCPUs (AMD EPYC, Intel Xeon).", "r²SCAN+rVV10 single point in our DFT code, 2 runs (144 to 168 atoms): 301 to 404 s each on 60 vCPUs (AMD EPYC, Intel Xeon).", "r²SCAN+rVV10 single points on the whole and its two parts in our DFT code, 2 runs (144 to 168 atoms): 422 to 972 s each on 60 vCPUs (Intel Xeon)."]}